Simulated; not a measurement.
{"material": "amorphous Nb₆₈Al₃₂ oxide", "family": "optical oxide films and glasses", "design": {"base": "Nb", "second": "Al", "second_percent": 32, "third": null, "third_percent": 0, "fourth": null, "fourth_percent": 0}, "nominal_atomic_percent": {"Al": 10.06, "Nb": 21.38, "O": 68.55}, "method": "One cell of this glass, which learned potentials quenched from the melt and DFT then relaxed. One cell's values scatter about the glass's. Springs kept the hot anions from pairing. So fast a quench leaves more disorder than a real glass has, and the composition may really crystallise or unmix. VASP then calculated the cells in r²SCAN+rVV10 at one k-point, without spin. A cell counts as relaxed if no force is over 0.15 eV/Å. A learned potential proposes how the ions follow a strain or a field, and directions in which it slides are pinned. That can leave one cell's modulus a fifth too high. The moduli are Voigt's averages, an upper bound. Neighbours are counted within 1.32 times the cation's usual distance to its three nearest anions, and their means are over the cations. The mean bond length averages each kind of bond's median. The formation energy is from the elements' crystals and molecules, whose runs had their own cutoff and k-meshes, with no correction. The electrons' responses are plain r²SCAN's. The spectrum is of independent electrons on a finer mesh, with the empty bands raised by HSE06's shift. Tauc's line is fitted where α is 30,000 to 200,000 per cm, and no gap is given where it ends well below the cells' lowest transitions. The index is at 633 nm, from ε∞ in a finite field, with that spectrum's dispersion.", "check_against_measurements": {"summary": "Against measurements on dense films and bulk glasses of oxides and oxynitrides, this method's mean error, and its root-mean-square error in a change, were: density 1% low and 5% (45 cases); Young's modulus 18% low and 21% (29 cases); index 1% high and 3% (34 cases); dielectric constant κ 3% low and 37% (76 cases); Tauc gap 13% low and 23% (31 cases, and 1 with no value). Over amorphous materials of all sorts, they were 1% high and 2% for 50 bond lengths, and 1% high and 13% for 53 coordination numbers. No formation energy or thermal conductivity was compared.", "properties": {"density": {"bar": "met", "least_change_taken_as_resolved": "12%"}, "Young's modulus": {"bar": "missed, with an error in a change of 21% (23% among films), against a bar of 11% and 64% for predicting no change", "least_change_taken_as_resolved": "26%"}, "refractive index": {"bar": "missed, with an error in a change of 4.1% among films, against a bar of 3.5% and 19% for predicting no change", "least_change_taken_as_resolved": "7%"}, "dielectric constant κ": {"bar": "missed, with an error in a change of 37% (45% among films), against a bar of 15% and 90% for predicting no change", "least_change_taken_as_resolved": "57%"}, "Tauc gap": {"bar": "missed, with an error in a change of 23%, against a bar of 9% and 39% for predicting no change", "least_change_taken_as_resolved": "26%"}, "mean bond length": {"bar": "missed, with an error in a change of 2.7% among films, against a bar of 2% and 22% for predicting no change", "least_change_taken_as_resolved": "4%"}, "mean coordination number": {"bar": "missed, with an error in a change of 13% (15% among films), against a bar of 10% and 69% for predicting no change", "least_change_taken_as_resolved": "17%"}}}, "atoms_in_the_cell": {"Al": 10, "Nb": 22, "O": 70}, "density_g_per_cm3": 4.161, "youngs_modulus_gpa": 86.926, "mean_coordination": 5.375, "mean_bond_length_angstrom": 1.919, "formation_energy_ev_per_atom": -2.943, "bulk_modulus_gpa": 61.381, "shear_modulus_gpa": 34.386, "failures": [], "structure_from_the_learned_potential": {"cubic_cell_side_angstrom": 11.204, "positions_angstrom": {"Al": [[0.061, 8.821, 9.95], [6.28, 5.036, 7.213], [10.229, 1.658, 2.624], [8.844, 7.957, 10.649], [6.306, 7.036, 9.227], [6.434, 9.842, 9.479], [4.168, 9.057, 7.322], [2.841, 0.575, 7.184], [9.351, 6.687, 7.936], [4.985, 11.016, 5.155]], "Nb": [[1.188, 1.127, 0.019], [2.62, 8.682, 4.277], [7.744, 10.41, 3.562], [8.406, 10.427, 6.691], [8.464, 7.395, 2.589], [3.968, 2.94, 5.197], [5.515, 1.883, 2.417], [6.741, 7.677, 5.425], [0.624, 9.282, 6.804], [8.815, 10.87, 0.599], [4.538, 1.777, 9.972], [10.649, 6.888, 4.77], [9.248, 3.272, 11.172], [3.234, 10.095, 10.342], [0.347, 3.358, 5.169], [2.65, 3.874, 2.13], [7.753, 2.089, 7.986], [11.114, 3.74, 8.629], [6.234, 5.069, 1.094], [2.204, 7.341, 0.886], [3.386, 5.22, 8.999], [3.021, 5.814, 5.407]], "O": [[8.81, 0.563, 2.445], [0.703, 7.732, 11.202], [9.13, 2.756, 9.034], [2.6, 8.671, 6.284], [10.217, 5.139, 7.912], [4.057, 3.591, 9.847], [5.259, 5.659, 8.542], [6.985, 8.511, 3.643], [4.99, 10.833, 9.989], [1.425, 6.477, 4.738], [3.064, 9.501, 8.672], [6.614, 3.269, 2.556], [4.756, 3.862, 6.571], [8.643, 6.862, 4.567], [6.228, 0.138, 2.781], [7.557, 4.016, 0.075], [6.042, 6.255, 10.927], [9.178, 1.303, 11.054], [2.063, 5.677, 1.726], [4.483, 4.562, 1.4], [1.319, 10.955, 6.966], [3.732, 2.371, 2.937], [3.803, 7.254, 4.254], [0.377, 2.011, 9.872], [2.996, 6.313, 10.352], [2.731, 1.719, 5.853], [4.283, 10.818, 6.769], [0.127, 0.781, 1.514], [5.227, 8.499, 5.979], [8.792, 6.914, 0.812], [3.725, 10.164, 4.164], [7.307, 3.617, 7.141], [10.668, 1.983, 4.262], [6.175, 5.956, 5.718], [5.346, 1.855, 0.554], [3.539, 8.651, 0.264], [10.576, 4.92, 4.951], [5.236, 1.564, 4.766], [2.068, 4.14, 5.786], [10.504, 4.401, 10.469], [10.309, 7.439, 6.56], [10.07, 10.084, 7.357], [10.369, 7.292, 2.925], [1.673, 4.339, 8.701], [7.24, 10.63, 11.066], [7.313, 8.348, 9.995], [7.388, 10.836, 8.289], [1.364, 3.536, 3.398], [0.544, 8.77, 4.864], [3.087, 0.687, 0.065], [0.84, 8.485, 8.416], [6.711, 10.591, 5.249], [3.172, 1.243, 8.762], [9.902, 7.574, 9.348], [3.133, 6.157, 7.252], [5.418, 8.529, 8.57], [2.017, 8.402, 2.451], [8.488, 1.185, 6.545], [9.831, 9.514, 10.875], [3.833, 4.599, 4.107], [8.532, 9.32, 2.032], [6.989, 6.092, 2.473], [1.185, 10.395, 10.473], [1.925, 2.865, 0.766], [9.815, 3.106, 1.711], [6.115, 1.924, 8.986], [11.193, 2.778, 6.958], [9.128, 10.35, 4.773], [7.595, 6.268, 8.097], [7.876, 8.539, 6.66]]}}, "structure_relaxed_by_dft": {"cubic_cell_side_angstrom": 11.107, "positions_angstrom": {"Al": [[10.858, 8.948, 9.651], [6.004, 4.821, 6.937], [10.422, 1.616, 2.718], [8.662, 7.846, 10.653], [6.154, 6.835, 9.042], [6.314, 9.65, 9.417], [4.293, 9.107, 7.143], [2.675, 0.602, 7.01], [9.167, 6.889, 7.686], [5.098, 10.756, 5.094]], "Nb": [[1.127, 1.201, 11.079], [2.763, 8.523, 4.02], [8.056, 10.414, 3.885], [8.791, 10.329, 7.082], [8.203, 7.317, 2.792], [3.673, 2.813, 4.687], [5.571, 1.748, 2.31], [6.855, 7.542, 5.765], [1.219, 8.919, 6.872], [8.357, 10.709, 0.8], [4.42, 1.708, 9.815], [11.042, 6.711, 4.78], [9.212, 3.201, 0.123], [3.004, 10.092, 9.989], [0.607, 3.172, 5.362], [2.591, 3.961, 1.975], [7.645, 2.115, 7.891], [10.773, 3.927, 8.667], [6.12, 5.051, 1.108], [1.971, 7.305, 0.662], [3.233, 5.165, 8.884], [3.52, 5.737, 5.299]], "O": [[9.145, 0.417, 2.662], [0.455, 7.883, 11.061], [8.816, 2.903, 9.064], [2.966, 8.36, 6.126], [9.883, 5.232, 7.805], [3.844, 3.461, 9.628], [5.199, 5.35, 8.441], [7.197, 8.613, 4.058], [4.813, 10.686, 9.623], [1.804, 6.431, 4.539], [2.873, 9.456, 8.237], [6.454, 3.274, 2.523], [4.678, 3.835, 6.021], [8.052, 6.502, 4.715], [6.683, 0.206, 2.505], [7.551, 3.994, 0.306], [5.971, 6.093, 10.738], [8.744, 1.265, 0.078], [1.76, 5.645, 1.6], [4.327, 4.543, 1.2], [1.215, 10.74, 6.784], [3.739, 2.316, 2.666], [4.061, 7.201, 4.016], [11.05, 2.177, 10.057], [2.915, 6.302, 10.255], [2.384, 1.749, 5.672], [4.2, 10.884, 6.621], [0.437, 0.811, 1.601], [5.535, 8.948, 5.816], [8.591, 6.896, 0.995], [3.817, 10.039, 4.001], [7.213, 3.543, 6.861], [10.741, 1.936, 4.384], [5.486, 6.153, 5.841], [5.31, 1.795, 0.42], [3.276, 8.672, 11.103], [10.803, 4.842, 5.032], [4.992, 1.403, 4.476], [2.246, 4.191, 5.68], [10.252, 4.557, 10.47], [10.515, 7.374, 6.454], [10.171, 9.95, 8.176], [10.092, 7.103, 3.223], [1.459, 4.434, 8.733], [6.839, 10.311, 11.063], [7.157, 8.114, 9.85], [7.338, 10.657, 8.286], [1.646, 3.263, 3.458], [0.877, 8.663, 4.85], [3.032, 0.652, 0.006], [0.86, 8.14, 8.478], [6.89, 11.008, 5.198], [2.881, 1.125, 8.679], [9.638, 7.526, 9.26], [3.076, 6.013, 7.193], [5.306, 8.346, 8.398], [2.054, 8.322, 2.274], [8.81, 1.141, 6.808], [9.461, 9.502, 10.864], [3.821, 4.584, 3.753], [8.41, 9.202, 2.19], [6.589, 6.234, 2.49], [1.024, 10.449, 10.181], [1.922, 2.93, 0.599], [9.924, 3.046, 1.811], [5.932, 1.891, 8.72], [11.102, 2.799, 7.097], [9.385, 10.152, 5.168], [7.328, 6.307, 7.59], [8.209, 8.419, 6.87]]}}, "run_times": ["melt and quench on the learned potential PET-MAD-S 1.6 (with VASP's single points, to correct its pressure), 6 runs (101 to 102 atoms): 6,811 to 16,386 s each on 4 vCPUs (AMD EPYC).", "r²SCAN+rVV10 relaxation in VASP, 6 runs (101 to 102 atoms): 446 to 1,905 s each on 16 vCPUs (AMD EPYC, Intel Xeon).", "r²SCAN response to a field in VASP, 4 runs (101 to 102 atoms): 2,357 to 4,189 s each on 16 vCPUs (AMD EPYC).", "r²SCAN+rVV10 force constants in VASP, 4 runs (101 to 102 atoms): 548 to 1,974 s each on 16 vCPUs (AMD EPYC).", "r²SCAN+rVV10 elastic constants in VASP, 6 runs (101 to 102 atoms): 969 to 2,019 s each on 16 vCPUs (AMD EPYC, Intel Xeon).", "HSE06 levels in VASP, 4 runs (101 to 102 atoms): 209 to 569 s each on 16 vCPUs (AMD EPYC).", "r²SCAN optical spectrum in VASP, 4 runs (101 to 102 atoms): 698 to 1,546 s each on 16 vCPUs (AMD EPYC, Intel Xeon)."]}